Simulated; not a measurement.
{"formula": "Sc8C3OSe4", "space_group": "R-3m", "property": "electric field gradients and quadrupole couplings", "method": {"name": "r²SCAN", "program": "dft", "known_error": "In our tests on 74 crystals, 83 quadrupole couplings of various elements lay typically 10% from the measured ones, and within 25% four times in five, though small ones can be far off."}, "notes": ["The gradients are for atoms at rest. Vzz is the tensor's principal value of largest size. A coupling is the size of eQVzz/h, for the isotope's tabulated quadrupole moment Q (Stone, IAEA, INDC(NDS)-0833, 2021). A site's number counts its element's sites in the structure's order."], "caution": "Some of these results are doubtful; see the notes after them.", "values": {"sites": {"Sc1": {"Vzz_1e21_V_per_m2": 0.37, "asymmetry": 0.0, "Vzz_axis": "along c", "isotope": "45Sc", "quadrupole_coupling_size_MHz": 1.99, "highest_NQR_line_MHz": 0.425}, "Sc2": {"Vzz_1e21_V_per_m2": 3.82, "asymmetry": 0.28, "Vzz_axis": "towards a neighbouring O", "isotope": "45Sc", "quadrupole_coupling_size_MHz": 20.3, "highest_NQR_line_MHz": 4.32}, "C": {"Vzz_1e21_V_per_m2": -0.17, "asymmetry": 0.41}, "O": {"Vzz_1e21_V_per_m2": -0.76, "asymmetry": 0.0, "isotope": "17O", "quadrupole_coupling_size_MHz": 0.472, "highest_NQR_line_MHz": 0.142}, "Se1": {"Vzz_1e21_V_per_m2": 5.62, "asymmetry": 0.0}, "Se2": {"Vzz_1e21_V_per_m2": 6.98, "asymmetry": 0.32}}}, "structure": {"cell": {"a": 6.982, "c": 18.235}, "sites": [["Sc", "6c", 0, 0, 0.2337], ["Sc", "18h", 0.1624, 0.8376, 0.1008], ["C", "9d", 0.5, 0, 0.5], ["O", "3b", 0, 0, 0.5], ["Se", "3a", 0, 0, 0], ["Se", "9e", 0.5, 0, 0]], "relaxed_in": "r²SCAN", "starting_structure": "a calculated one from the Alexandria database"}, "ground_state": {"method": "r²SCAN", "program": "dft", "energy_above_hull_meV_per_atom": 35, "magnetic_order": "none"}, "notes_on_the_results": {"notes": ["At C, O, Se1 and Se2, a coarser mesh of k-points may change the gradient by up to a quarter, or by 0.04 × 10²¹ V/m² where it is small."]}, "run_times": {"this_property": ["r²SCAN single point with electric field gradients, 2 runs (16 atoms): 8 s (7×7×7 k-mesh) and 13 s (9×9×9 k-mesh) on 16 vCPUs (AMD EPYC)."]}}